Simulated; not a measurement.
{"formula": "CaZnGe2O6", "space_group": "C2/c", "property": "effective masses", "method": {"name": "r²SCAN without spin–orbit coupling or phonons, as the bare bands' conductivity masses, averaged over each edge's carriers at 300 K", "program": "The DFT code and BoltzTraP2 26.3.1"}, "notes": ["A carrier's mass is the harmonic mean over directions.", "The distance to the next band is the least at one k-point, among the states within 0.1 eV of the edge.", "Coordinates of k are in the reciprocal axes of the conventional cell.", "The remaining notes are on the crystal's structure and ground state.", "The gap in r²SCAN is typically 20 to 30% too narrow, by our tests."], "caution": "Some of these results are doubtful; see the notes after them.", "values": {"electron_mass_mₑ": 0.37, "electron_masses_by_direction_mₑ": {"at 14° from the normal to the bc plane": 0.35, "at 14° from c": 0.36, "along b": 0.38}, "electron_density_of_states_mass_mₑ": 0.36, "effective_density_of_conduction_states_at_300_K_per_cm3": 5.4e+18, "conduction_bottom_at": "Γ", "distance_to_the_next_conduction_band_eV": 2.24, "hole_mass_mₑ": 4.6, "hole_masses_by_direction_mₑ": {"at 18° from a": 2.3, "at 18° from the normal to the ab plane": 8.6, "along b": 9.7}, "hole_density_of_states_mass_mₑ": 8.4, "effective_density_of_valence_states_at_300_K_per_cm3": 6.1e+20, "valence_top_at": "near k = (0, 0.77, 0)", "distance_to_the_next_valence_band_eV": 0.0}, "structure": {"cell": {"a": 10.172, "b": 8.956, "c": 5.434, "beta": 105.24}, "sites": [["Ca", "4e", 0, 0.1957, 0.25], ["Zn", "4e", 0, 0.5915, 0.25], ["Ge", "8f", 0.2157, 0.0985, 0.7734], ["O", "8f", 0.1085, 0.4076, 0.1342], ["O", "8f", 0.1371, 0.2629, 0.6562], ["O", "8f", 0.1413, 0.0297, 0.0158]], "relaxed_in": "r²SCAN", "starting_structure": "a measured one from the Crystallography Open Database"}, "ground_state": {"method": "r²SCAN", "program": "dft", "energy_above_hull_meV_per_atom": 10, "magnetic_order": "none"}, "notes_on_the_results": {"on_the_method": {"known_error": "We have no test on bands as narrow as its holes', whose masses depend strongly on the functional, and whose real carriers often hop as small polarons, while in our tests the electrons' masses of 12 semiconductors were 8% off HSE06's."}}, "run_times": {"this_property": ["r²SCAN single point with band energies, 5 runs (20 atoms, 45 k-points): from 12 s (bands at 66 k-points) to 33 s (bands at 305 k-points) on 16 vCPUs, summing to 2.0 min.", "r²SCAN single point with band energies (20 atoms, 45 k-points, bands at 1 k-point): 8 s on 4 vCPUs (AMD EPYC).", "BoltzTraP2, band interpolation and Boltzmann transport (20 atoms, 5 bands, 597 irreducible k-points): 6 s on 4 vCPUs (Intel Xeon).", "Together these used 34 vCPU-minutes."]}}